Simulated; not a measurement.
{"material": "amorphous SiO₂/largely crystalline HfO₂ with an oxide layer of 75% Nb and 25% Al", "family": "dipole layers between amorphous silica and largely crystalline hafnia", "design": {"dopant": "Nb", "codopant": "Al", "share": 25}, "added_cations_1e14_per_cm2": {"Al": 1.81, "Nb": 5.44}, "method": "Learned potentials made this structure. NEP89 quenched the two films, and PET-MAD relaxed them, and then, with every mass set to 25 u, melted the middle of the stack at 5000 K, held it at 3200 K for 4.5 ps, cooled it to 1400 K in 9 ps and then to 100 K, and relaxed it. r²SCAN at 500 eV (PAW, Γ point, dipole correction) then relaxed it for up to 12 steps, towards 0.12 eV/Å. Atoms tagged 0 stayed where the potentials put them, and those tagged 2 moved as one body. The undoped stacks' and crystalline oxides' values were calculated beforehand in the DFT code, with the same PAW files. A threshold shift is the vacuum step of a blank, which is the same stack with a layer of HfO₂, less this stack's.", "check_against_measurements": "This method missed its check: for six elements, differences between mean shifts were 0.32 V off, where 0.25 was allowed and predicting no change gives 0.44. That supports a large change's direction, and not its size. The other quantities are unchecked. Measured with Al alone, in other stacks: +40 mV for each 10¹⁴/cm² (Suarez-Segovia et al., IEEE Electron Device Letters), and +0.12 V for 0.56 nm of its oxide (Zheng et al., IEEE Transactions on Electron Devices, 2022). No measured shift was compared for Nb.", "limits": "There is no silicon channel, gate metal or fixed charge, and the layer was put at the interface by hand. The potentials have no explicit long-range electrostatics. PET-MAD's energies favour large dipoles more than r²SCAN's do, so it probably exaggerates differences between layers. The slab's free faces can set its gap. The melt's height is fixed by an assumed volume for each oxide, which the added thickness mostly repeats.", "note": "This is one small glass. Its step scatters from glass to glass by 0.6 to 1.2 V, depending on the layer, so only the mean of many is a prediction. A state's shares are as the DFT code divides it among the atoms, and another division would give other shares.", "zero_of_the_shifts": "The blank only adds HfO₂ to HfO₂, which should shift nothing, yet its vacuum step lies 0.26 ± 0.05 V from that of the stack with no layer, for an unknown cause. So the zero of these shifts is unsure by about that much, and those from the blank were mostly more negative than the measured ones. This layer's mean shift is negative from the blank and positive from the stack with no layer, so the calculation doesn't show which way it moves a threshold.", "threshold_shift_of_all_cells_V": {"mean": -0.023, "standard_error": 0.067, "cells": 127, "mean_from_the_stack_with_no_layer": 0.238}, "r2SCAN": {"vacuum_step_hafnia_less_silica_eV": -1.396, "slab_gap_eV": 3.341, "highest_filled_state_shares": {"Si": 0.0, "O": 0.95, "Hf": 0.03, "Nb": 0.01, "Al": 0.01}, "lowest_empty_state_shares": {"Si": 0.01, "O": 0.32, "Hf": 0.04, "Nb": 0.63, "Al": 0.0}, "threshold_shift_V": -0.686, "largest_force_left_eV_per_angstrom": 0.116, "dopants": {"Al": {"effective_coordination_number": 4.84, "oxygen_bond_angstrom": 1.827, "share_of_its_oxygens_on_Si": 0.2, "share_of_its_oxygens_on_Hf": 0.6}, "Nb": {"effective_coordination_number": 4.29, "oxygen_bond_angstrom": 1.902, "share_of_its_oxygens_on_Si": 0.32, "share_of_its_oxygens_on_Hf": 0.52}}, "Si_O_Si_bridges": 40, "oxygens_on_one_Si": 16, "O_O_bonds": 0}, "structure_from_the_learned_potentials": {"cell_angstrom": [10.5, 10.5, 29.0], "elements": "Si Si Si O O Si O Si O O O O O Si O Si O Si O O O Si O O Si O O O O O Si Si Si O Si Si O Si O O O O Si O Si O O O O O Si Si O O O Si Si O O O Si O O Si O O O O O O O O Hf O O O Hf O O O O O O O O O O O Hf Hf O O O O Hf O Hf Hf Hf Hf Hf O O O O Hf O Hf O Hf Hf O O O O Hf O O Hf O Hf Hf Hf O O Hf Hf O Hf Hf O O O O Hf O O O O O O O O O Nb O Nb O O O O Nb O O Nb O O O O O O Al O O Nb O Nb O O Al", "tags": "10000010011110101010001000001111110011000001101000111111111011110110100012221221221222211111122111212121121212221121112221122111221221211122122111111111111111111111111111", "positions_angstrom": [[4.069, 6.509, 11.685], [4.351, 6.326, 8.595], [2.448, 8.462, 7.746], [2.838, 4.144, 5.906], [7.627, 9.33, 5.048], [5.653, 1.527, 7.495], [5.156, 0.766, 8.794], [7.677, 0.293, 5.742], [6.146, 0.677, 6.176], [10.393, 4.53, 12.508], [9.39, 6.513, 15.267], [3.751, 6.432, 10.091], [4.135, 8.001, 12.326], [7.079, 5.138, 5.848], [7.693, 10.145, 10.844], [1.261, 4.443, 6.156], [1.938, 3.816, 10.158], [0.442, 7.311, 6.096], [4.021, 9.879, 10.621], [1.574, 8.473, 6.362], [0.241, 3.421, 5.354], [9.214, 2.897, 5.671], [7.888, 4.588, 11.627], [8.537, 1.519, 5.012], [8.112, 7.9, 5.678], [5.745, 7.101, 8.436], [7.882, 7.853, 7.299], [10.353, 6.924, 7.547], [9.854, 3.764, 10.011], [4.191, 8.284, 16.553], [0.144, 7.469, 9.053], [9.18, 10.017, 10.132], [7.202, 6.031, 11.386], [0.446, 6.084, 9.853], [7.291, 6.694, 8.288], [4.309, 4.074, 6.584], [3.105, 9.822, 18.276], [0.004, 7.369, 16.11], [3.362, 9.729, 8.094], [4.557, 2.524, 6.897], [8.149, 4.062, 5.287], [8.451, 0.153, 7.16], [8.473, 1.536, 8.029], [9.502, 8.542, 9.56], [3.745, 0.208, 9.294], [7.405, 5.312, 7.44], [1.458, 8.396, 9.034], [3.285, 7.091, 7.66], [7.002, 2.208, 8.098], [9.685, 7.836, 5.244], [3.584, 9.505, 12.132], [9.304, 3.79, 11.56], [7.699, 6.476, 9.86], [2.795, 5.842, 12.469], [9.3, 3.75, 16.067], [3.5, 9.787, 16.651], [0.901, 0.274, 12.283], [9.257, 0.918, 9.314], [1.946, 9.556, 12.19], [4.376, 4.826, 8.019], [2.507, 2.401, 10.727], [5.61, 5.914, 11.699], [1.416, 1.698, 11.737], [0.683, 4.505, 9.388], [0.984, 4.418, 7.775], [2.635, 1.37, 9.458], [4.112, 0.087, 13.16], [9.368, 2.627, 7.269], [0.226, 10.018, 18.437], [7.318, 6.586, 5.114], [1.026, 5.926, 5.518], [5.529, 4.662, 5.659], [3.985, 8.028, 18.733], [3.866, 6.368, 22.166], [6.353, 1.122, 23.925], [3.866, 9.867, 22.168], [6.654, 2.906, 19.849], [6.396, 6.368, 21.968], [1.148, 6.364, 21.989], [2.892, 6.349, 18.048], [6.352, 4.619, 23.922], [3.554, 1.114, 23.986], [5.361, 4.606, 20.389], [8.793, 8.116, 23.988], [1.108, 4.614, 23.945], [6.353, 8.124, 23.918], [9.122, 2.861, 22.174], [8.97, 2.274, 12.101], [6.541, 9.774, 19.82], [4.715, 2.465, 16.092], [7.795, 8.096, 20.212], [10.368, 1.194, 20.336], [7.858, 7.392, 17.766], [6.395, 9.875, 21.964], [2.405, 6.365, 23.569], [9.533, 0.883, 16.607], [1.146, 6.246, 19.581], [1.053, 5.821, 13.392], [10.24, 1.113, 22.468], [1.625, 10.094, 19.846], [7.646, 9.866, 23.553], [5.858, 8.966, 18.146], [1.15, 9.866, 21.988], [3.402, 3.918, 16.94], [5.181, 8.137, 20.392], [2.404, 2.863, 23.568], [1.439, 7.0, 15.386], [10.237, 4.612, 22.471], [10.389, 7.838, 20.286], [7.646, 6.366, 23.555], [2.405, 9.865, 23.569], [9.122, 9.864, 22.172], [2.544, 4.508, 19.874], [4.293, 2.719, 14.273], [6.397, 2.864, 21.966], [1.19, 2.886, 19.938], [0.961, 4.893, 17.615], [5.733, 1.117, 20.21], [7.645, 2.862, 23.554], [3.553, 8.115, 23.985], [4.984, 4.617, 22.449], [6.769, 6.398, 19.901], [9.268, 8.516, 18.797], [1.15, 2.859, 21.986], [3.868, 2.866, 22.17], [7.584, 3.854, 17.089], [4.139, 4.67, 18.731], [7.068, 7.98, 15.124], [4.983, 8.119, 22.447], [4.985, 1.117, 22.448], [5.312, 6.365, 18.461], [1.109, 8.116, 23.946], [8.792, 4.612, 23.986], [4.408, 0.552, 16.34], [10.238, 8.115, 22.471], [0.033, 4.688, 20.33], [6.366, 1.406, 12.708], [2.369, 8.039, 19.952], [1.109, 1.117, 23.946], [8.795, 1.112, 23.987], [0.273, 2.46, 18.19], [9.123, 6.365, 22.176], [3.552, 4.617, 23.984], [2.479, 1.365, 19.918], [8.751, 7.887, 13.911], [1.438, 1.877, 15.867], [7.965, 0.684, 12.416], [8.331, 9.77, 13.607], [8.273, 10.299, 18.962], [7.624, 4.794, 19.153], [3.91, 2.497, 11.471], [0.54, 3.472, 16.522], [10.004, 8.852, 15.638], [6.656, 5.525, 16.426], [0.446, 0.248, 15.638], [0.117, 7.271, 17.737], [10.09, 10.287, 11.446], [4.199, 5.975, 15.289], [2.075, 9.76, 15.892], [6.645, 2.673, 15.907], [0.276, 0.478, 13.769], [4.589, 1.75, 12.894], [7.791, 7.086, 12.497], [8.114, 2.358, 18.598], [2.733, 5.671, 16.137], [10.395, 7.474, 13.085], [6.338, 7.357, 16.656], [1.527, 4.527, 14.982], [5.513, 3.224, 18.206], [9.501, 1.097, 18.512]]}, "structure_after_r2SCAN": {"cell_angstrom": [10.5, 10.5, 29.0], "elements": "Si Si Si O O Si O Si O O O O O Si O Si O Si O O O Si O O Si O O O O O Si Si Si O Si Si O Si O O O O Si O Si O O O O O Si Si O O O Si Si O O O Si O O Si O O O O O O O O Hf O O O Hf O O O O O O O O O O O Hf Hf O O O O Hf O Hf Hf Hf Hf Hf O O O O Hf O Hf O Hf Hf O O O O Hf O O Hf O Hf Hf Hf O O Hf Hf O Hf Hf O O O O Hf O O O O O O O O O Nb O Nb O O O O Nb O O Nb O O O O O O Al O O Nb O Nb O O Al", "tags": "10000010011110101010001000001111110011000001101000111111111011110110100012221221221222211111122111212121121212221121112221122111221221211122122111111111111111111111111111", "positions_angstrom": [[4.183, 6.486, 11.701], [4.351, 6.326, 8.595], [2.448, 8.462, 7.746], [2.838, 4.144, 5.906], [7.627, 9.33, 5.048], [5.653, 1.527, 7.495], [5.204, 0.736, 8.784], [7.677, 0.293, 5.742], [6.146, 0.677, 6.176], [10.509, 4.481, 12.511], [10.03, 6.337, 14.998], [3.818, 6.416, 10.115], [4.195, 7.98, 12.346], [7.079, 5.138, 5.848], [7.78, 10.124, 10.869], [1.261, 4.443, 6.156], [2.03, 3.82, 10.121], [0.442, 7.311, 6.096], [4.175, 9.817, 10.588], [1.574, 8.473, 6.362], [0.241, 3.421, 5.354], [9.214, 2.897, 5.671], [7.994, 4.586, 11.613], [8.537, 1.519, 5.012], [8.112, 7.9, 5.678], [5.745, 7.101, 8.436], [7.882, 7.853, 7.299], [10.353, 6.924, 7.547], [9.941, 3.72, 10.022], [4.704, 8.114, 16.454], [0.162, 7.45, 9.057], [9.245, 10.023, 10.123], [7.338, 6.042, 11.371], [0.48, 6.064, 9.849], [7.291, 6.694, 8.288], [4.309, 4.074, 6.584], [3.636, 9.648, 18.164], [0.506, 7.265, 15.943], [3.362, 9.729, 8.094], [4.557, 2.524, 6.897], [8.149, 4.062, 5.287], [8.451, 0.153, 7.16], [8.473, 1.536, 8.029], [9.537, 8.538, 9.569], [3.808, 0.168, 9.298], [7.405, 5.312, 7.44], [1.472, 8.382, 9.034], [3.285, 7.091, 7.66], [7.002, 2.208, 8.098], [9.685, 7.836, 5.244], [3.673, 9.479, 12.088], [9.399, 3.773, 11.57], [7.762, 6.477, 9.832], [2.958, 5.754, 12.496], [9.801, 3.628, 16.056], [3.981, 9.609, 16.529], [1.029, 0.288, 12.218], [9.28, 0.92, 9.298], [2.042, 9.561, 12.032], [4.376, 4.826, 8.019], [2.607, 2.419, 10.717], [5.753, 5.969, 11.709], [1.509, 1.743, 11.732], [0.74, 4.492, 9.389], [0.984, 4.418, 7.775], [2.717, 1.339, 9.49], [4.145, 0.09, 13.116], [9.368, 2.627, 7.269], [0.788, 9.843, 18.338], [7.318, 6.586, 5.114], [1.026, 5.926, 5.518], [5.529, 4.662, 5.659], [4.53, 7.864, 18.646], [4.494, 6.16, 22.089], [6.981, 0.914, 23.848], [4.494, 9.66, 22.09], [7.172, 2.703, 19.764], [7.024, 6.161, 21.891], [1.776, 6.156, 21.912], [3.438, 6.19, 17.946], [6.98, 4.412, 23.845], [4.182, 0.907, 23.909], [5.922, 4.411, 20.292], [9.421, 7.908, 23.911], [1.736, 4.407, 23.868], [6.981, 7.917, 23.841], [9.751, 2.654, 22.096], [9.055, 2.26, 12.106], [7.118, 9.569, 19.743], [5.181, 2.297, 16.012], [8.374, 7.89, 20.115], [10.982, 0.979, 20.261], [8.409, 7.215, 17.669], [7.023, 9.668, 21.887], [3.033, 6.158, 23.492], [10.015, 0.723, 16.584], [1.722, 6.036, 19.489], [1.201, 5.736, 13.418], [10.868, 0.905, 22.391], [2.192, 9.926, 19.75], [8.274, 9.659, 23.476], [6.409, 8.793, 18.057], [1.778, 9.659, 21.91], [3.915, 3.801, 16.838], [5.762, 7.933, 20.304], [3.033, 2.656, 23.491], [1.974, 6.943, 15.264], [10.866, 4.405, 22.394], [10.972, 7.623, 20.179], [8.274, 6.158, 23.478], [3.033, 9.658, 23.492], [9.75, 9.656, 22.094], [3.137, 4.327, 19.793], [4.614, 2.682, 14.263], [7.026, 2.657, 21.888], [1.788, 2.7, 19.858], [1.483, 4.729, 17.645], [6.292, 0.907, 20.144], [8.274, 2.655, 23.477], [4.181, 7.908, 23.908], [5.612, 4.41, 22.372], [7.326, 6.203, 19.821], [9.847, 8.326, 18.71], [1.778, 2.652, 21.909], [4.496, 2.659, 22.092], [8.052, 3.637, 17.0], [4.692, 4.509, 18.612], [7.61, 7.766, 15.07], [5.611, 7.912, 22.37], [5.613, 0.91, 22.371], [5.856, 6.201, 18.385], [1.737, 7.909, 23.868], [9.42, 4.405, 23.909], [4.894, 0.369, 16.19], [10.867, 7.908, 22.394], [0.629, 4.489, 20.266], [6.47, 1.302, 12.692], [2.943, 7.871, 19.867], [1.737, 0.909, 23.868], [9.423, 0.904, 23.91], [0.804, 2.286, 18.15], [9.751, 6.157, 22.099], [4.18, 4.409, 23.906], [3.078, 1.183, 19.812], [9.129, 7.877, 13.756], [1.912, 1.742, 15.822], [8.097, 0.652, 12.428], [8.602, 9.723, 13.576], [8.846, 10.11, 18.919], [8.147, 4.606, 19.036], [4.011, 2.514, 11.464], [1.046, 3.353, 16.494], [10.433, 8.725, 15.506], [7.127, 5.335, 16.364], [0.905, 0.127, 15.578], [0.622, 7.125, 17.56], [10.188, 10.335, 11.411], [4.659, 5.817, 15.082], [2.538, 9.614, 15.8], [7.107, 2.514, 15.751], [0.533, 0.438, 13.754], [4.711, 1.721, 12.853], [8.057, 7.09, 12.413], [8.634, 2.164, 18.533], [3.238, 5.57, 15.991], [10.725, 7.476, 12.877], [6.873, 7.172, 16.614], [1.918, 4.429, 14.965], [6.03, 3.021, 18.098], [10.049, 0.924, 18.462]]}, "run_times": ["melt and quench of 2 cells with the learned potential PET-MAD, 64 runs (170 atoms): 2,141 to 6,332 s each on 4 vCPUs (AMD EPYC, Intel Xeon).", "r²SCAN relaxation, 128 runs (170 atoms): 119 to 1,205 s each on 16 vCPUs (AMD EPYC, Intel Xeon).", "HSE06 single point, 4 runs (170 atoms): 407 to 812 s each on 16 vCPUs (AMD EPYC)."]}